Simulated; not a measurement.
{"material": "amorphous Al₀.₈B₀.₂O₁.₅ on GaN", "family": "amorphous insulators on GaN and silicon carbide", "design": {"channel": "GaN", "host": "Al", "guest": "B", "share": 0.2, "nitrogen": 0}, "what": "one cell of amorphous Al₀.₈B₀.₂O₁.₅", "formula": "Al40B10O75", "method": "Quenched from the melt with the learned potential PET-MAD, which also gave the vibrations, and relaxed with its cell in r²SCAN (our DFT code). The gap with vibrations is from one snapshot, so its difference from the gap at rest is noisy. A gap is at Γ. It passes over one filled level for every 20 anions, and up to as many empty ones that are spread over fewer than ten atoms. Our DFT code is version 0.2.0, and VASP is version 6.6.1, in our patched build r10. PET-MAD gives forces in two ways, as the gradient of its energy and by a quicker direct prediction, which needn't agree with it. This cell was quenched with the gradient, and the glasses in the method's own check against measurements with the direct forces. The optical permittivity is from r²SCAN in VASP.", "check_against_measurements": {"summary": "Barriers for holes were compared with 18 photoemission values from three groups, mostly of simple oxides on GaN. A change of insulator within one group's values was 0.63 eV off, against 1.03 eV for predicting no change, but among the metal oxides alone it was hardly better than predicting no change. Barriers for electrons failed the same check (1.6 eV off, no better than no change), and oxynitrides, the interface's own dipole and the other properties are unchecked.", "properties": {"barrier for holes": {"bar": "missed, with an error in a change of 0.63 eV, where 0.5 was allowed and predicting no change gives 1.03", "least_change_taken_as_resolved": "0.65 eV"}}, "failed": {"barrier for electrons": "an error in a change of 1.63 eV, against a bar of 0.50 and 1.60 for predicting no change"}}, "known_limit": "Against 12 measured cases on GaN and SiC, ten of this method's conduction edges were within about 0.8 eV, as often high as low. MgO's was about 3 eV too low, and that of an oxide of Al and Ti 1.5 eV too high. So a change in the barrier for electrons between insulators was no better than predicting none.", "caveats": ["By our own rule, a cell is partly crystallised if its cations' strongest Bragg peak is over half a perfect crystal's. Glassy ones have 0.15 to 0.4 of it, and some lie between.", "The hybrid's gaps of these glasses can miss those of real films by about 2 eV either way. Silica's is 9.9 eV against a measured 8.9 (Afanas'ev and Stesmans, 2000), and MgO's barriers on GaN are 2.3 eV for holes and 0.1 for electrons, against a measured 1.2 and 2.8 (Supardan and colleagues, 2019)."], "quench_ps": 14.1, "partly_crystallised": false, "density_g_cm3": 2.534, "optical_permittivity_zz": 2.425, "gap_ev": {"r2scan": 4.237, "hse06": 5.35, "dielectric_dependent_pbe0": 7.741, "dielectric_dependent_pbe0_with_vibrations": 7.359}, "cations": {"Al": {"anions_around": 4.325, "median_bond_angstrom": 1.792}, "B": {"anions_around": 3.0, "median_bond_angstrom": 1.364}}, "largest_force_left_ev_angstrom": 0.053, "structure_from_learned_potential": {"lattice_angstrom": [[11.571, 0.0, 0.0], [0.0, 11.571, 0.0], [0.0, 0.0, 11.571]], "sites_fractional": [["Al", 0.7156, 0.6094, 0.9216], ["O", 0.4703, 0.679, 0.4159], ["O", 0.8012, 0.2173, 0.5357], ["O", 0.8571, 0.0323, 0.3724], ["Al", 0.3708, 0.7861, 0.4567], ["O", 0.534, 0.7483, 0.1432], ["O", 0.994, 0.929, 0.7874], ["Al", 0.7685, 0.2688, 0.1711], ["O", 0.8888, 0.4664, 0.631], ["B", 0.1209, 0.09, 0.4561], ["Al", 0.8352, 0.8442, 0.0259], ["O", 0.6129, 0.0931, 0.9674], ["O", 0.5368, 0.2934, 0.5479], ["Al", 0.2772, 0.1899, 0.2859], ["O", 0.0921, 0.429, 0.5729], ["Al", 0.3805, 0.8455, 0.909], ["O", 0.5171, 0.8026, 0.8616], ["O", 0.626, 0.1358, 0.653], ["O", 0.2016, 0.1476, 0.155], ["O", 0.6957, 0.5777, 0.7524], ["O", 0.9647, 0.8487, 0.0996], ["Al", 0.3288, 0.5077, 0.0498], ["O", 0.719, 0.8535, 0.126], ["B", 0.4925, 0.5742, 0.4506], ["O", 0.6087, 0.9612, 0.7789], ["Al", 0.6168, 0.9307, 0.4802], ["O", 0.1932, 0.4575, 0.0809], ["O", 0.6327, 0.3163, 0.1961], ["Al", 0.7459, 0.0992, 0.0255], ["O", 0.4294, 0.2467, 0.0429], ["Al", 0.5197, 0.0689, 0.8604], ["Al", 0.8258, 0.2433, 0.6937], ["O", 0.4431, 0.6293, 0.7329], ["Al", 0.0942, 0.8409, 0.5119], ["Al", 0.9321, 0.0412, 0.861], ["O", 0.9952, 0.6012, 0.5182], ["Al", 0.3519, 0.7622, 0.1436], ["Al", 0.0391, 0.7317, 0.1465], ["O", 0.6988, 0.586, 0.0892], ["O", 0.4569, 0.476, 0.1345], ["Al", 0.7183, 0.0249, 0.6967], ["Al", 0.0906, 0.3411, 0.4414], ["Al", 0.1356, 0.1697, 0.0159], ["O", 0.2937, 0.755, 0.8076], ["O", 0.4895, 0.4119, 0.7227], ["Al", 0.9429, 0.298, 0.9416], ["O", 0.5641, 0.5667, 0.9311], ["Al", 0.8216, 0.5702, 0.1776], ["O", 0.1906, 0.578, 0.6799], ["Al", 0.6429, 0.1911, 0.5096], ["O", 0.2121, 0.3286, 0.3605], ["O", 0.7061, 0.3336, 0.7263], ["O", 0.3621, 0.7728, 0.6111], ["O", 0.4675, 0.9147, 0.4538], ["B", 0.0937, 0.9228, 0.7305], ["O", 0.0775, 0.9918, 0.5015], ["Al", 0.2872, 0.0227, 0.1093], ["O", 0.3896, 0.2982, 0.2673], ["Al", 0.5906, 0.6393, 0.6675], ["O", 0.5715, 0.9352, 0.2265], ["O", 0.0118, 0.1535, 0.9196], ["O", 0.056, 0.6715, 0.8705], ["Al", 0.4521, 0.4203, 0.5701], ["O", 0.805, 0.7319, 0.9293], ["Al", 0.8391, 0.9075, 0.4553], ["O", 0.3569, 0.8889, 0.0558], ["Al", 0.1952, 0.6897, 0.3068], ["Al", 0.4642, 0.5131, 0.8318], ["O", 0.744, 0.106, 0.1772], ["O", 0.0406, 0.1916, 0.4628], ["O", 0.3854, 0.9943, 0.8566], ["O", 0.1107, 0.8177, 0.6652], ["O", 0.2698, 0.5631, 0.297], ["O", 0.7449, 0.9436, 0.575], ["O", 0.9063, 0.321, 0.7938], ["O", 0.9804, 0.412, 0.3669], ["O", 0.5585, 0.5496, 0.5491], ["O", 0.0442, 0.6877, 0.2957], ["O", 0.3583, 0.8189, 0.2883], ["O", 0.061, 0.2969, 0.0652], ["O", 0.3682, 0.0575, 0.2372], ["B", 0.6097, 0.8388, 0.1616], ["Al", 0.9564, 0.5883, 0.9422], ["O", 0.819, 0.6246, 0.3161], ["B", 0.0998, 0.4065, 0.0363], ["Al", 0.5653, 0.2773, 0.7072], ["Al", 0.247, 0.0618, 0.8501], ["O", 0.8364, 0.0998, 0.751], ["O", 0.8307, 0.509, 0.8986], ["O", 0.221, 0.1038, 0.4031], ["B", 0.3658, 0.7199, 0.7112], ["B", 0.2007, 0.4816, 0.6165], ["O", 0.4419, 0.4703, 0.4184], ["O", 0.4711, 0.2071, 0.8087], ["O", 0.179, 0.0021, 0.7333], ["O", 0.0267, 0.4453, 0.9513], ["O", 0.9479, 0.6157, 0.0941], ["O", 0.8318, 0.9889, 0.9616], ["O", 0.195, 0.7435, 0.1587], ["O", 0.8531, 0.417, 0.1956], ["O", 0.3602, 0.438, 0.9123], ["Al", 0.543, 0.6007, 0.083], ["Al", 0.3251, 0.4285, 0.3244], ["O", 0.6022, 0.7903, 0.6696], ["O", 0.2982, 0.4272, 0.586], ["B", 0.9823, 0.5042, 0.5771], ["O", 0.6288, 0.0766, 0.411], ["Al", 0.376, 0.2815, 0.9112], ["O", 0.1919, 0.0223, 0.9869], ["Al", 0.4921, 0.3219, 0.1559], ["Al", 0.148, 0.6969, 0.7615], ["Al", 0.8011, 0.4561, 0.757], ["Al", 0.9349, 0.6649, 0.3964], ["O", 0.2108, 0.7719, 0.4403], ["O", 0.8187, 0.2418, 0.0233], ["O", 0.2419, 0.2103, 0.8931], ["O", 0.3759, 0.6519, 0.0385], ["O", 0.8646, 0.2563, 0.3015], ["Al", 0.4405, 0.946, 0.3029], ["O", 0.7129, 0.8705, 0.3772], ["B", 0.5757, 0.8455, 0.7706], ["O", 0.9484, 0.8078, 0.4663], ["Al", 0.8926, 0.1681, 0.4219], ["Al", 0.7107, 0.0048, 0.2841], ["B", 0.9052, 0.37, 0.2907]]}, "structure_after_r2scan": {"lattice_angstrom": [[11.44, -0.217, -0.05], [-0.217, 11.592, -0.324], [-0.05, -0.324, 11.808]], "sites_fractional": [["Al", 0.7216, 0.6061, 0.9229], ["O", 0.4673, 0.6868, 0.4307], ["O", 0.8045, 0.213, 0.538], ["O", 0.8611, 0.028, 0.3656], ["Al", 0.3755, 0.7912, 0.487], ["O", 0.5406, 0.7475, 0.1338], ["O", 0.9808, 0.92, 0.783], ["Al", 0.7683, 0.2683, 0.1721], ["O", 0.9007, 0.471, 0.6413], ["B", 0.1231, 0.0959, 0.4543], ["Al", 0.8311, 0.8499, 0.0326], ["O", 0.6052, 0.0881, 0.9756], ["O", 0.5399, 0.2957, 0.5434], ["Al", 0.2756, 0.1925, 0.2837], ["O", 0.0954, 0.4368, 0.5669], ["Al", 0.3781, 0.8574, 0.9079], ["O", 0.5171, 0.8167, 0.875], ["O", 0.6185, 0.1336, 0.6405], ["O", 0.1983, 0.1472, 0.1528], ["O", 0.7021, 0.5666, 0.7586], ["O", 0.959, 0.8457, 0.1101], ["Al", 0.3341, 0.4977, 0.0483], ["O", 0.72, 0.8766, 0.139], ["B", 0.4911, 0.5824, 0.4598], ["O", 0.5986, 0.9699, 0.7763], ["Al", 0.6127, 0.9411, 0.4538], ["O", 0.2031, 0.4397, 0.0902], ["O", 0.6334, 0.3171, 0.196], ["Al", 0.7429, 0.0977, 0.0254], ["O", 0.4296, 0.2483, 0.0382], ["Al", 0.5169, 0.0757, 0.863], ["Al", 0.8235, 0.2342, 0.6953], ["O", 0.4463, 0.6303, 0.7436], ["Al", 0.0973, 0.849, 0.5131], ["Al", 0.9191, 0.0343, 0.8548], ["O", 0.9923, 0.6033, 0.5177], ["Al", 0.339, 0.7561, 0.124], ["Al", 0.0348, 0.7329, 0.155], ["O", 0.705, 0.5791, 0.0886], ["O", 0.4631, 0.4767, 0.1316], ["Al", 0.7025, 0.0195, 0.6825], ["Al", 0.093, 0.3438, 0.4381], ["Al", 0.1291, 0.1642, 0.0176], ["O", 0.293, 0.7568, 0.8119], ["O", 0.4896, 0.4124, 0.7179], ["Al", 0.9417, 0.2893, 0.9408], ["O", 0.5672, 0.5636, 0.9303], ["Al", 0.8265, 0.5626, 0.1754], ["O", 0.2011, 0.5872, 0.6732], ["Al", 0.6439, 0.1924, 0.5057], ["O", 0.2128, 0.3309, 0.3564], ["O", 0.708, 0.3291, 0.7242], ["O", 0.3815, 0.782, 0.6332], ["O", 0.4594, 0.9185, 0.446], ["B", 0.083, 0.9182, 0.7302], ["O", 0.0839, 0.9991, 0.5029], ["Al", 0.2782, 0.0206, 0.1065], ["O", 0.3886, 0.3034, 0.2609], ["Al", 0.601, 0.6375, 0.6839], ["O", 0.5584, 0.9354, 0.227], ["O", 0.007, 0.1474, 0.9144], ["O", 0.0586, 0.6616, 0.8654], ["Al", 0.4572, 0.4226, 0.5666], ["O", 0.7791, 0.7446, 0.937], ["Al", 0.8347, 0.9046, 0.445], ["O", 0.3464, 0.8868, 0.0518], ["Al", 0.2137, 0.7038, 0.3027], ["Al", 0.4617, 0.5108, 0.8316], ["O", 0.7479, 0.1086, 0.1742], ["O", 0.0411, 0.1947, 0.4588], ["O", 0.3786, 0.0009, 0.8599], ["O", 0.1067, 0.8145, 0.6633], ["O", 0.2686, 0.5672, 0.3015], ["O", 0.7307, 0.9411, 0.5585], ["O", 0.907, 0.3156, 0.7964], ["O", 0.9871, 0.4163, 0.3664], ["O", 0.5575, 0.5599, 0.5565], ["O", 0.0564, 0.7063, 0.3035], ["O", 0.3467, 0.8044, 0.2703], ["O", 0.0533, 0.2887, 0.0699], ["O", 0.3564, 0.0501, 0.2365], ["B", 0.6057, 0.8442, 0.1617], ["Al", 0.9779, 0.572, 0.9472], ["O", 0.8297, 0.625, 0.3108], ["B", 0.1044, 0.3936, 0.0445], ["Al", 0.5617, 0.2773, 0.7013], ["Al", 0.2387, 0.06, 0.8526], ["O", 0.8249, 0.0914, 0.7475], ["O", 0.8416, 0.5118, 0.8998], ["O", 0.223, 0.1122, 0.4009], ["B", 0.373, 0.7204, 0.7241], ["B", 0.2068, 0.4872, 0.6109], ["O", 0.4438, 0.476, 0.4194], ["O", 0.4748, 0.2097, 0.8085], ["O", 0.1674, 0.0025, 0.735], ["O", 0.0391, 0.4329, 0.9564], ["O", 0.9541, 0.6089, 0.0941], ["O", 0.8299, 0.988, 0.9644], ["O", 0.1874, 0.7284, 0.1448], ["O", 0.8583, 0.4122, 0.1986], ["O", 0.3594, 0.4313, 0.9087], ["Al", 0.5499, 0.5992, 0.08], ["Al", 0.3243, 0.4347, 0.3214], ["O", 0.6289, 0.784, 0.7036], ["O", 0.3023, 0.4299, 0.5825], ["B", 0.9861, 0.5099, 0.5775], ["O", 0.6329, 0.082, 0.3991], ["Al", 0.3754, 0.2787, 0.9106], ["O", 0.1834, 0.0176, 0.984], ["Al", 0.4931, 0.3244, 0.1539], ["Al", 0.146, 0.6986, 0.7579], ["Al", 0.8091, 0.4526, 0.7594], ["Al", 0.9445, 0.6673, 0.3969], ["O", 0.2226, 0.7852, 0.4496], ["O", 0.8151, 0.2413, 0.0224], ["O", 0.2368, 0.2073, 0.8983], ["O", 0.3756, 0.6408, 0.0326], ["O", 0.8575, 0.26, 0.3092], ["Al", 0.4227, 0.937, 0.2973], ["O", 0.7088, 0.8694, 0.361], ["B", 0.5831, 0.8499, 0.7881], ["O", 0.9463, 0.8122, 0.4694], ["Al", 0.8904, 0.1677, 0.419], ["Al", 0.7175, 0.9975, 0.2662], ["B", 0.9062, 0.3709, 0.2948]]}, "run_times": ["r²SCAN and HSE06 on the channel's crystal in our DFT code (4 atoms): 11 s on 16 vCPUs (Intel Xeon).", "melt and quench of the insulator on the channel with PET-MAD, 10 runs (302 atoms): 842 to 2,410 s each on 16 vCPUs (AMD EPYC, Intel Xeon).", "r²SCAN relaxation of the stack in our DFT code, 10 runs (392 atoms): 344 to 1,268 s each on 16 vCPUs (AMD EPYC, Intel Xeon).", "melt, quench and vibrations of the glass with PET-MAD, on its energy's gradient, 6 runs (125 atoms): 3,114 to 3,451 s each on 4 vCPUs (Intel Xeon).", "r²SCAN relaxation of the glass in our DFT code, 6 runs (125 atoms): 137 to 640 s each on 16 vCPUs (AMD EPYC, Intel Xeon).", "levels of the glass in our DFT code, once with HSE06 and twice with dielectric-dependent PBE0, 6 runs (125 atoms): 153 to 411 s each on 16 vCPUs (AMD EPYC, Intel Xeon)."]}